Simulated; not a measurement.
{"formula": "Cs2CaH4", "space_group": "I4/mmm", "property": "band gap", "method": {"name": "HSE06, without phonons or spin–orbit coupling, but for the values that name the coupling", "program": "dft"}, "notes": ["HSE06's band edges were sought on its k-mesh, at points where the ground state's bands lie at or near their edges, and where its own levels pointed to a narrower gap. So a place that symmetry doesn't fix is usually taken from those bands, and is only rough.", "Coordinates of k are in the reciprocal axes of the conventional cell."], "structure": {"cell": {"a": 4.59, "c": 15.526}, "sites": [["Cs", "4e", 0, 0, 0.352], ["Ca", "2a", 0, 0, 0], ["H", "4c", 0, 0.5, 0], ["H", "4e", 0, 0, 0.1481]], "relaxed_in": "r²SCAN", "starting_structure": "a calculated one from the Materials Project"}, "values": {"band_gap_eV": 4.07, "gap_type": "indirect, but nearly direct", "valence_top_at": "zone-boundary point k = (0.5, 0, 0.5)", "conduction_bottom_at": "near k = (0.5, 0, 0)", "least_direct_gap_eV": 4.1, "least_direct_gap_at": "zone-boundary point k = (0.5, 0, 0.5)", "band_gap_with_spin_orbit_eV": 4.07}, "ground_state": {"method": "r²SCAN", "program": "dft", "energy_above_hull_meV_per_atom": 0, "band_gap_eV": 3.45, "magnetic_order": "none"}, "notes_on_the_results": {"notes": ["At their nearest, the two edges' k-points lie 0.20 Å⁻¹ apart.", "Spin–orbit coupling doesn't change the gap in r²SCAN on this structure, and so is taken not to change HSE06's."], "on_the_method": {"known_error": "In our tests on crystals other than halides to which it gave 4 to 6 eV, HSE06 missed 14 measured band gaps by 0.4 eV on average, nearly always too narrow, and 28 edges of absorption by as much, either way."}}, "run_times": {"this_property": ["HSE06 single point with band energies (7 atoms, 32 k-points, bands at 2 k-points): 9 s on 16 vCPUs (AMD EPYC).", "r²SCAN+SOC single point with band energies (7 atoms, 75 k-points, with a search for the band edges over many further k-points): 5 s on 16 vCPUs (AMD EPYC).", "Together these used 3.7 vCPU-minutes.", "Of these, the runs added for a study of the band edges with spin–orbit coupling (methods run: r²SCAN+SOC) used 80 vCPU-seconds.", "A calculation may also rest on runs that weren't added for it."]}}